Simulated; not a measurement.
{"formula": "PaHBr2", "space_group": "R3m", "property": "one free layer's structure and bands, and the energy to peel it off the crystal", "method": {"name": "r²SCAN+rVV10", "program": "dft", "known_error": "Layers with moments or a Hubbard U are all but untested against measurement, and in our tests of r²SCAN+rVV10 on others its exfoliation energies lay within the wide scatter of measurements for three crystals and 35% under the one measurement for a fourth, and of gapless layers only graphene has been compared, whose work function it put 0.3 eV too low."}, "notes": ["The layer's values leave out spin–orbit coupling.", "The free layer keeps the order of spins that it has within the crystal, and no other was tried.", "Without a Hubbard U, r²SCAN can turn an insulating oxide or halide with moments into a metal, so the real layer may have a gap.", "With f moments and little or no gap, the free layer can settle with other f orbitals filled than the crystal has, which isn't checked directly, and which probably made an exfoliation energy about 75% too large in one test.", "The shortest contact between the crystal's layers is Br–Br.", "The layer was relaxed with about 14 Å of vacuum between its images, keeping its symmetry, and wasn't tested for distortions or unstable vibrations. Its cell is converged to about 0.3% by its stress, with any steps made between relaxations in fixed cells.", "The space group and the ground state are the bulk crystal's, as are the sizes of the errors in the later notes, though their warnings about the method hold for the layer too.", "The remaining notes are on the crystal's structure and ground state.", "Few compounds of Pa have been made, so a missing competing phase is likelier than usual.", "A partly filled 5f shell has several states in r²SCAN, and a calculation can end in one that is up to 0.1 eV per atom above the lowest, with another gap and another ranking of the magnetic orders. In our tests, r²SCAN's volumes for metals with moments on uranium, plutonium or americium ran from 6% too small to 15% too large.", "The ground state's moments on protactinium are the spins alone, without the orbital moments that spin–orbit coupling brings. The real moments on protactinium, and their order, may be quite different, and in many such metals they vanish.", "DFT can miss strong correlation in the 5f bands of protactinium, so the real states at the Fermi level may be quite different.", "Without a U, r²SCAN+rVV10 can turn an insulating oxide or halide with moments into a metal.", "r²SCAN+rVV10 can give a metal moments that are too large, or that the real one lacks, and can choose the wrong order."], "caution": "The crystal's structure or ground state is in some doubt; see the notes after the results.", "values": {"exfoliation_energy_meV_per_Å2": 15.1, "exfoliation_energy_meV_per_atom": 48, "layer_band_gap_eV": 0.0, "layer_gap_of_one_spin_eV": 4.85, "layer_work_function_eV": 3.69, "layer_magnetic_order": "ferromagnetic", "layer_net_moment_μB_per_formula_unit": 2.0, "layer_thickness_between_outermost_nuclei_Å": 4.1, "layer_strain_when_freed_percent": 0.0, "layer_spacing_in_the_crystal_Å": 7.23, "shortest_contact_between_layers_Å": 3.85}, "structure": {"free_layer": {"layer_group_in_its_standard_setting": "p-6m2", "cell": {"a": 3.852, "b": 3.852, "gamma": 120.0}, "columns": ["element", "x", "y", "height_Å", "moment_within_its_sphere_μB"], "atoms": [["Pa", 0.3333, 0.6667, 0.0, 1.16], ["H", 0.6667, 0.3333, 0.0, 0.03], ["Br", 0.0, 0.0, -2.05, 0.0], ["Br", 0.0, 0.0, 2.05, 0.0]], "relaxed_in": "r²SCAN+rVV10"}, "bulk_crystal": {"cell": {"a": 3.852, "c": 21.693}, "sites": [["Pa", "3a", 0, 0, 0], ["H", "3a", 0, 0, 0.3333], ["Br", "3a", 0, 0, 0.5724], ["Br", "3a", 0, 0, 0.7609]], "relaxed_in": "r²SCAN+rVV10", "starting_structure": "a calculated one from the Alexandria database"}}, "ground_state": {"method": "r²SCAN+rVV10", "program": "dft", "energy_above_hull_meV_per_atom": 0, "magnetic_order": "ferromagnetic", "kind_of_order_is_decided_in_this_method": false}, "notes_on_the_results": {"notes": ["The layer's bands touch or nearly do, so in this method any gap is under 0.05 eV.", "Those are one spin's bands, and the other spin has a gap.", "The remaining notes are on the crystal's structure and ground state.", "The crystal's relaxation began in space group Cm with 4 atoms in the primitive cell, and ended within 0.03 Å of the higher symmetry of space group R3m.", "The magnetic order is undecided, since the lowest states are too close to rank with confidence."]}, "run_times": {"this_property": ["r²SCAN+rVV10 single point, 2 runs (4 atoms, 2,025 k-points, spin-polarised): 16 to 30 s each on 16 vCPUs (AMD EPYC).", "r²SCAN+rVV10 single point, 2 runs (4 atoms, 225 k-points, spin-polarised, cell with vacuum): 25 to 30 s each on 4 vCPUs (Intel Xeon).", "r²SCAN+rVV10 relaxation in a fixed cell, 2 runs (4 atoms, 225 k-points, spin-polarised, cell with vacuum): 8 s (3 steps) and 18 s (4 steps) on 16 vCPUs.", "r²SCAN+rVV10 single point with band energies, 3 runs (4 atoms, 225 k-points, spin-polarised, cell with vacuum): from 6 s (bands at 93 k-points) to 16 s (bands at 289 k-points) on 16 vCPUs (AMD EPYC), summing to 30 s.", "r²SCAN+rVV10 single point with band energies (4 atoms, 225 k-points, bands at 12 k-points, spin-polarised, cell with vacuum): 31 s on 4 vCPUs (Intel Xeon).", "Together these used 33 vCPU-minutes."]}}